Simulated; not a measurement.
{"formula": "Ag2HgSiTe4", "space_group": "I-42m", "property": "surface energy and band edges", "of": {"face": "(1 1 2)", "terminations": ["Te, with Ag2HgSi at 2.53 Å beneath it as cut", "2 Te, with Te at 0.12 Å beneath it as cut"]}, "method": {"name": "r²SCAN+rVV10 on a slab, with HSE06 for the band edges that are marked so", "program": "dft", "known_error": "In our tests on ten faces, ionisation energies were on average 0.4 eV off in HSE06 and 0.8 in r²SCAN, and up to 1.1 and 1.7 too low (MgO), and seven faces' affinities 0.3 and 0.4 eV off on average, and up to 0.9 and 1.2; the surface energy is untested."}, "notes": ["The cut breaks 5.9 Ag–Te (2.75 Å) and 2.9 Hg–Te (2.87 Å) bonds per nm², for the two new faces together.", "The slab's two sides differ, so its energy and stress are their means, and any pair of numbers is in the order of the terminations.", "The slab is bare and stoichiometric. A learned potential (PET-OMat) chose its cut and starting positions, from which r²SCAN+rVV10 relaxed it, with its middle held. A reconstruction may have been missed.", "The remaining notes are on the crystal's structure and ground state.", "r²SCAN+rVV10 puts Cu's and Ag's filled d levels too high, so such a compound's gap is typically 0.6 to 1.1 eV too narrow, and can close.", "With spin–orbit coupling a gap in r²SCAN+rVV10 is usually too narrow, so it needn't be nearer the real one than the gap without."], "caution": "Some of these results are doubtful; see the notes after them.", "values": {"mean_surface_energy_J_per_m2": 0.44, "ionisation_energy_eV": [5.71, 5.24], "electron_affinity_eV": [5.48, 5.01], "ionisation_energy_hse06_eV": [6.03, 5.53], "electron_affinity_hse06_eV": [5.35, 4.85], "mean_tensile_surface_stress_averaged_over_directions_N_per_m": -0.1, "outer_atoms_move_out_from_slab_middle_A": [{"Te": 0.15}, {"Te": 0.24}]}, "structure": {"cell": {"a": 6.278, "c": 12.58}, "sites": [["Ag", "4d", 0, 0.5, 0.25], ["Hg", "2a", 0, 0, 0], ["Si", "2b", 0, 0, 0.5], ["Te", "8i", 0.2271, 0.2271, 0.378]], "relaxed_in": "r²SCAN+rVV10", "starting_structure": "a calculated one, made by putting other elements into a structure from the Materials Project or the Crystallography Open Database and relaxing it with the learned potential PET-OMat", "slab": {"atoms": 40, "thickness_A": 18.1, "surface_cell": {"a": 7.7, "b": 8.88, "gamma": 90.0}}}, "ground_state": {"method": "r²SCAN+rVV10", "program": "dft", "energy_above_hull_meV_per_atom": 15, "magnetic_order": "none"}, "notes_on_the_results": {"notes": ["The values leave out spin–orbit coupling, which takes the crystal's gap from 0.23 to 0.00 eV, and can move both band edges. If it inverts the bands, the real face may have states that cross the gap.", "Another cut of this face, which the learned potential puts about as low or lower, wasn't calculated to the end or failed a check."]}, "run_times": {"this_property": ["The learned potential PET-OMat, first guess at the structure, which DFT may not use (8 atoms): 7 s on 4 vCPUs (Intel Xeon).", "The learned potential PET-OMat, screening and relaxations of candidate slabs, 3 runs (at most 128 atoms): from 40 s (1 face) to 6.9 min (13 faces) on 16 vCPUs, summing to 9.0 min.", "r²SCAN+rVV10 relaxation in a fixed cell, 5 runs (cell with vacuum): from 28 s (24 atoms, 16 k-points, 5 steps) to 1.9 min (48 atoms, 8 k-points, 7 steps) on 16 vCPUs (AMD EPYC), summing to 5.6 min.", "r²SCAN+rVV10 single point, 11 runs: from 24 s (32 atoms, 25 k-points, cell with vacuum) to 6.0 min (80 atoms, 28 k-points, cell with vacuum) on 16 vCPUs (AMD EPYC), summing to 19 min.", "r²SCAN+rVV10 single point, 6 runs: from 31 s (8 atoms, 160 k-points) to 48 s (16 atoms, 80 k-points) on 4 vCPUs, summing to 4.1 min.", "r²SCAN+rVV10 single point with band energies, 2 runs (bands at 16 k-points, cell with vacuum): 51 s (32 atoms, 25 k-points) and 2.3 min (40 atoms, 16 k-points) on 16 vCPUs (AMD EPYC).", "r²SCAN+rVV10 single point with band energies (8 atoms, 75 k-points, bands at 1 k-point): 9 s on 4 vCPUs (AMD EPYC).", "HSE06 single point with band energies, 2 runs (8 atoms, 75 k-points): 30 s (bands at 3 k-points) and 41 s (bands at 2 k-points) on 16 vCPUs (AMD EPYC).", "HSE06 single point, 3 runs: from 1.7 min (8 atoms, 75 k-points) to 20 min (24 atoms, 6 k-points, cell with vacuum) on 16 vCPUs, summing to 32 min.", "Together these used 19 vCPU-hours.", "These runs were for 4 cuts of its faces together."]}}